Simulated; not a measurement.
{"formula": "Pd7Cu", "space_group": "Fm-3m", "property": "phonon spectrum", "method": {"name": "harmonic phonons by finite displacements in r²SCAN", "program": "The DFT code for the forces and phonopy 4.13 for the interpolation, with our own scripts for the force constants and sums", "known_error": "In our tests on crystals that r²SCAN makes magnetic metals, the highest optical frequency at Γ, without any longitudinal shift, was typically 4% from the measured one and at worst 19% (12 crystals), but it gave a stable ferromagnet (hcp Co) a large imaginary mode in two programs."}, "notes": ["The force constants are from frozen waves at 3 distinct wavevectors, on a superlattice that is at least 10 Å across.", "The electrons are smeared by 0.15 eV, which weakens any anomaly that comes from the Fermi surface.", "The sums over the modes are given whether or not the crystal survives to each temperature, and leave out anharmonicity, thermal expansion, the electrons' part and the spins' part.", "The k-points can move a metal's low modes far: in our tests a denser mesh raised one by half in one metal, and made a large imaginary one real in another.", "The spectrum is that of this magnetic state, and weak moments that the real metal lacks could hide an instability.", "An instability that the Fermi surface causes between the calculated wavevectors could be missed, as could a weak one to a uniform strain.", "The Debye temperature is that of a Debye spectrum with the same mean frequency, and can lie far from the usual one, which rests on the sound waves.", "The dispersion's lines are in the reciprocal axes of the conventional cell, and run from Γ up to the wave that doubles the primitive cell. A point with * is interpolated, which is least sure for the lowest branches, and can make a real mode imaginary."], "caution": "The crystal's structure or ground state is in some doubt; see the notes after the results.", "values": {"has_imaginary_modes": false, "highest_frequency_cm-1": 239, "optical_frequencies_at_gamma_cm-1": [92, 92, 92, 109, 109, 109, 115, 115, 152, 152, 152, 152, 152, 152, 210, 210, 210, 232, 232, 232, 239], "frequencies_at_zone_boundary_cm-1": {"L": [64, 64, 72, 72, 106, 125, 125, 131, 131, 136, 139, 143, 147, 147, 151, 151, 161, 166, 187, 187, 214, 216, 216, 216], "X": [83, 95, 95, 100, 100, 106, 106, 106, 141, 143, 143, 144, 151, 152, 154, 164, 164, 166, 191, 191, 195, 199, 199, 205]}, "dispersion_cm-1": {"(ζ, 0, 0)": {"ζ = 0": [0, 0, 0, 92, 92, 92, 109, 109, 109, 115, 115, 152, 152, 152, 152, 152, 152, 210, 210, 210, 232, 232, 232, 239], "ζ = 1/4*": [27, 27, 45, 91, 96, 96, 110, 110, 114, 114, 119, 149, 149, 150, 151, 154, 154, 207, 207, 207, 228, 228, 228, 236], "ζ = 1/2*": [53, 53, 88, 88, 100, 100, 111, 115, 115, 126, 131, 141, 141, 146, 150, 159, 159, 197, 199, 199, 218, 220, 220, 226], "ζ = 3/4*": [77, 77, 84, 100, 100, 108, 118, 118, 125, 137, 137, 140, 143, 146, 149, 164, 164, 182, 191, 191, 204, 208, 208, 213], "ζ = 1": [83, 95, 95, 100, 100, 106, 106, 106, 141, 143, 143, 144, 151, 152, 154, 164, 164, 166, 191, 191, 195, 199, 199, 205]}, "(ζ, ζ, 0)": {"ζ = 0": [0, 0, 0, 92, 92, 92, 109, 109, 109, 115, 115, 152, 152, 152, 152, 152, 152, 210, 210, 210, 232, 232, 232, 239], "ζ = 1/4*": [22, 38, 70, 94, 94, 97, 108, 110, 117, 119, 123, 147, 147, 149, 151, 151, 157, 203, 204, 205, 224, 225, 227, 232], "ζ = 1/2*": [46, 75, 95, 97, 98, 103, 114, 125, 126, 134, 135, 139, 144, 146, 149, 155, 171, 187, 188, 193, 207, 210, 215, 218], "ζ = 3/4*": [72, 95, 96, 97, 100, 110, 110, 115, 123, 134, 140, 144, 149, 156, 163, 170, 172, 181, 182, 182, 193, 201, 204, 204], "ζ = 1": [83, 95, 95, 100, 100, 106, 106, 106, 141, 143, 143, 144, 151, 152, 154, 164, 164, 166, 191, 191, 195, 199, 199, 205]}, "(ζ, ζ, ζ)": {"ζ = 0": [0, 0, 0, 92, 92, 92, 109, 109, 109, 115, 115, 152, 152, 152, 152, 152, 152, 210, 210, 210, 232, 232, 232, 239], "ζ = 1/8*": [17, 17, 45, 93, 93, 94, 110, 110, 113, 116, 116, 150, 150, 150, 152, 152, 152, 207, 207, 208, 228, 229, 229, 236], "ζ = 1/4*": [34, 34, 87, 91, 91, 98, 113, 113, 122, 123, 123, 145, 146, 146, 153, 154, 154, 200, 200, 203, 220, 224, 224, 230], "ζ = 3/8*": [51, 51, 82, 82, 103, 120, 120, 124, 133, 133, 136, 139, 141, 141, 150, 154, 154, 189, 191, 191, 213, 218, 218, 222], "ζ = 1/2": [64, 64, 72, 72, 106, 125, 125, 131, 131, 136, 139, 143, 147, 147, 151, 151, 161, 166, 187, 187, 214, 216, 216, 216]}}, "density_of_states": {"bin_width_cm-1": 20, "percent_of_modes": [0, 1, 2, 4, 11, 13, 16, 16, 9, 11, 13, 3]}, "mean_frequency_cm-1": 145, "mean_frequency_by_element_cm-1": {"Pd": 145, "Cu": 138}, "debye_temperature_of_the_mean_frequency_K": 277, "widest_gap_cm-1": 0, "zero_point_energy_meV_per_atom": 26.9, "vibrational_free_energy_meV_per_atom": {"50 K": 26, "100 K": 22, "200 K": 1, "298 K": -31, "600 K": -173, "1000 K": -421}, "vibrational_entropy_J_per_K_mol_atoms": {"50 K": 3.5, "100 K": 12.5, "200 K": 26.7, "298 K": 36.0, "600 K": 53.0, "1000 K": 65.7}, "isochoric_heat_capacity_J_per_K_mol_atoms": {"50 K": 8.1, "100 K": 17.5, "200 K": 22.7, "298 K": 23.9, "600 K": 24.7, "1000 K": 24.8}, "isochoric_specific_heat_at_298_K_J_per_g_K": 0.236, "mean_on_site_force_constant_N_per_m": {"Pd": 147, "Cu": 75}, "rms_displacement_along_one_axis_at_298_K_Å": {"Pd": 0.077, "Cu": 0.092}, "rms_displacement_along_one_axis_at_0_K_Å": {"Pd": 0.036, "Cu": 0.046}}, "structure": {"cell": {"a": 7.752}, "sites": [["Pd", "4a", 0, 0, 0], ["Pd", "24d", 0, 0.25, 0.25], ["Cu", "4b", 0.5, 0.5, 0.5]], "relaxed_in": "r²SCAN", "starting_structure": "a calculated one from the Alexandria database"}, "ground_state": {"method": "r²SCAN", "program": "dft", "energy_above_hull_meV_per_atom": 0, "magnetic_order": "ferromagnetic", "kind_of_order_is_decided_in_this_method": false}, "notes_on_the_results": {"notes": ["The zone's boundary is listed only where a wave doubles the cell. The softest mode there has 100% of its kinetic energy on Pd, and moves the atoms mostly across the wavevector. Pd moves furthest.", "The spectrum has no gap wider than 6 cm⁻¹.", "The forces are those of its calculated ferromagnetic order at 0 K.", "The remaining notes are on the crystal's structure and ground state.", "The magnetic order is undecided, since the lowest states are too close to rank with confidence. DFT often gives a metal weak moments that the real one lacks, so this one's may not be real."]}, "run_times": {"this_property": ["r²SCAN single point (8 atoms, 10×10×10 k-mesh, spin-polarised): 56 s on 4 vCPUs (Intel Xeon).", "r²SCAN single point, 10 runs (spin-polarised): from 4.0 min (8 atoms, 10×10×10 k-mesh) to 11 min (16 atoms, 500 k-points) on 16 vCPUs, summing to 72 min.", "phonopy, phonon spectrum and thermal properties from given force constants (8 atoms): 2 s on 4 vCPUs (Intel Xeon).", "phonopy, phonon density of states from given force constants (8 atoms): 2 s on 4 vCPUs (Intel Xeon).", "phonopy, phonon dispersion from given force constants (8 atoms): 1 s on 4 vCPUs (Intel Xeon).", "Together these used 19 vCPU-hours."]}}